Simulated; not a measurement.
{"formula": "MgPt3Sn5", "space_group": "C2/c", "property": "relaxed structure and formation energy", "method": {"name": "r²SCAN", "program": "our DFT code", "known_error": "On alloys and other crystals with few anions or none in our tests, it missed measured formation enthalpies by 0.05 eV per atom and volumes by 1.5% on average. Its competing phases and elements may have used any of our builds. Put on one zero, their energies agreed within 0.13 meV per atom in nine of ten, but about one magnetic run in fifty ended in another state."}, "notes": ["A learned potential took the relaxation's first steps, and DFT finished it. No distortion of lower symmetry was looked for, except any that an order of spins or orbitals brings, so the crystal may be unstable against one.", "The values with spin–orbit coupling rest on a further run, with no atom moved. All the others leave it out. In our tests on six compounds, our DFT code and VASP differed by 0.01 eV per atom on average in the coupling's effect on the formation energy.", "The hull is built from a list of measured and predicted phases of these elements, in the same method. Most of those were relaxed by a learned potential and then loosely by DFT, which in a few left the potential's cell as it was.", "In our tests the cohesive energies of 22 transition metals missed by 0.4 eV per atom on average, and a compound carries its elements' errors in proportion.", "The states at the Fermi level are averaged over about 0.1 eV.", "A label such as Pt1 counts that element's sites, in the structure's order.", "The formation energy is relative to hcp Mg, fcc Pt and grey Sn.", "Our list of phases has no other structure of this formula, so none was compared.", "r²SCAN puts grey tin, the reference for Sn, about 0.1 eV per atom too far below white tin, the metal (against the real difference in Mehl et al., arXiv:2010.07168). So a metal's formation energy can be about 0.1 eV too high for each Sn atom, as our fit to measured intermetallics also finds, with a wide scatter. That changes its energy above the hull only where elemental Sn is a competing phase."], "values": {"formation_energy_eV_per_atom": -0.571, "energy_above_hull_meV_per_atom": 0, "cohesive_energy_eV_per_atom": 4.47, "band_gap_eV": 0.0, "states_at_fermi_level_per_eV_per_atom": 0.33, "unenhanced_sommerfeld_coefficient_mJ_per_K2_per_mol_of_atoms": 0.77, "density_g_per_cm3": 10.16, "volume_Å3_per_atom": 21.85, "magnetic_order": "none", "formation_energy_with_spin_orbit_eV_per_atom": -0.554, "band_gap_with_spin_orbit_eV": 0.0, "states_at_fermi_level_with_spin_orbit_per_eV_per_atom": 0.3, "dimensions_of_bonding": 3, "is_polar": false, "nearest_neighbours_Å": {"Pt–Sn": 2.73, "Mg–Pt": 2.79}, "neighbours": {"Mg": "4 Pt (2 at 2.79 and 2 at 2.81 Å) and 6 Sn at 3.12 to 3.23 Å", "Pt1": "6 Sn (2 at 2.73 and 4 at 2.76 Å) and 2 Mg at 2.79 Å", "Pt2": "7 Sn at 2.74 to 2.81 Å and 1 Mg at 2.81 Å", "Sn1": "4 Pt (2 at 2.76 and 2 at 2.78 Å), 2 Mg at 3.17 and 3.23 Å and 4 Sn (2 at 3.21 and 2 at 3.22 Å)", "Sn2": "4 Pt at 2.73 to 2.81 Å, 1 Mg at 3.12 Å and 5 Sn at 3.19 to 3.25 Å", "Sn3": "4 Pt at 2.74 to 2.78 Å, 1 Mg at 3.13 Å and 5 Sn at 3.19 to 3.36 Å"}, "lowest_mixture_of_other_formulas": [{"formula": "PtSn2", "space_group": "Fm-3m", "share_of_atoms": 0.583, "formation_energy_eV_per_atom": -0.438, "structure_is_from": "the Materials Project"}, {"formula": "Mg4Pt5Sn6", "space_group": "R3m", "share_of_atoms": 0.417, "formation_energy_eV_per_atom": -0.687, "structure_is_from": "the Materials Project"}], "energy_above_that_mixture_meV_per_atom": -29}, "structure": {"cell": {"a": 14.353, "b": 6.4, "c": 9.036, "beta": 108.64}, "sites": [["Mg", "4e", 0, 0.2557, 0.25], ["Pt", "4a", 0, 0, 0], ["Pt", "8f", 0.1688, 0.4923, 0.8351], ["Sn", "4e", 0, 0.7515, 0.25], ["Sn", "8f", 0.1634, 0.248, 0.5751], ["Sn", "8f", 0.1638, 0.2532, 0.0891]], "relaxed_in": "r²SCAN", "before_relaxation": {"source": "a guess, made by putting other elements into another crystal's structure, and relaxing or resizing it with learned potentials", "space_group": "C2/c", "cell": {"a": 14.383, "b": 6.419, "c": 9.036, "beta": 108.45}, "sites": [["Mg", "4e", 0, 0.2568, 0.25], ["Pt", "4a", 0, 0, 0], ["Pt", "8f", 0.1695, 0.4897, 0.8359], ["Sn", "4e", 0, 0.7519, 0.25], ["Sn", "8f", 0.1631, 0.248, 0.5742], ["Sn", "8f", 0.1631, 0.2535, 0.0904]]}}, "notes_on_the_results": {"notes": ["The relaxed crystal is itself among the listed phases, one built by analogy with a form of MgPt₃In₅.", "No lower state came from starting with parallel spins."]}, "run_times": {"relaxation_and_ground_state": ["The learned potential PET-MAD, first guess at the structure, which DFT may not use (18 atoms): 14 s on 4 vCPUs (Intel Xeon).", "Our DFT code, r²SCAN single point (18 atoms, 30 k-points, spin-polarised): 25 s on 4 vCPUs (AMD EPYC).", "Our DFT code, r²SCAN single point, 4 runs (18 atoms): from 10 s (100 k-points, light settings) to 19 s (240 k-points) on 16 vCPUs (AMD EPYC), summing to 62 s.", "Our DFT code, r²SCAN relaxation (18 atoms, 108 k-points, 4 steps): 16 s on 16 vCPUs (AMD EPYC).", "Our DFT code, r²SCAN single point with band energies (18 atoms, 135 k-points, bands at 172 k-points): 41 s on 16 vCPUs (AMD EPYC).", "Our DFT code, r²SCAN single point with density of states (18 atoms, 50 k-points, 400-point k-mesh for the density of states): 21 s on 16 vCPUs (AMD EPYC).", "Our DFT code, r²SCAN+SOC single point with density of states (18 atoms, 50 k-points, 400-point k-mesh for the density of states): 2.2 min on 16 vCPUs (Intel Xeon).", "Together these used 76 vCPU-minutes."]}}